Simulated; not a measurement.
{"formula": "InSb", "space_group": "F-43m", "property": "relaxed structure and ground state", "method": {"name": "vdW-DF-cx", "program": "VASP 6.6.1", "in_general": "The crystal is relaxed with density functional theory in VASP, a plane-wave PAW code, using vdW-DF-cx, a nonlocal van der Waals functional, with spin. DFT starts from a learned potential's guess (PET-MAD or PET-OMat) where that lies near the starting structure, and from the starting structure too where the guess goes far. A few collinear magnetic orders are tried wherever a moment survives, and the relaxation keeps the starting symmetry unless such an order lowers it. All this is at 0 K, for perfectly ordered crystals, without zero-point energy, spin–orbit coupling or a Hubbard U. VASP gives the energies, forces and stresses, and our own optimiser moves the atoms and the cell, with the stress corrected for the finite cutoff."}, "structure": {"cell": {"a": 6.535}, "sites": [["In", "4a", 0, 0, 0], ["Sb", "4c", 0.25, 0.25, 0.25]], "relaxed_in": "vdW-DF-cx", "starting_structure": "a measured one from the Crystallography Open Database", "before_relaxation": {"space_group": "F-43m", "cell": {"a": 6.487}, "sites": [["In", "4a", 0, 0, 0], ["Sb", "4c", 0.25, 0.25, 0.25]]}}, "values": {"volume_Å3_per_atom": 34.88, "density_g_per_cm3": 5.63, "formation_energy_eV_per_atom": -0.046, "band_gap_eV": 0.0, "magnetic_order": "none"}, "measured": ["Measured at an unlisted temperature: a = 6.478 Å (Wyckoff, Crystal Structures, volume 1, 1963; COD 9008853). The relaxed volume is 2.7% larger.", "The calculation began from the structure of COD 1538815 (Kolm et al., Physical Review 108, 965, 1957)."], "notes_on_the_results": {"notes": ["Relaxed InSb: space group F-43m, 2 atoms in the primitive cell, 34.88 Å³ per atom, 5.63 g/cm³", "Neighbours: In has 4 Sb at 2.83 Å [tetrahedron]. Sb has 4 In at 2.83 Å [tetrahedron].", "Formation energy: −0.046 eV per atom, from tetragonal In (space group I4/mmm) and rhombohedral Sb (space group R-3m).", "Magnetism: no moments survive from a start with parallel spins.", "Band gap (vdW-DF-cx): none, or under 0.05 eV, as the valence and conduction bands touch or nearly do. The density of states at the Fermi level, averaged over about 0.1 eV, is under 0.02 per eV per atom."]}, "run_times": {"this_calculation": ["VASP, vdW-DF-cx single point (2 atoms, 4×4×4 k-mesh, spin-polarised, light settings): 18 s on 16 vCPUs (AMD EPYC).", "The learned potential PET-OMat, finite-difference Hessian to precondition DFT's relaxation, 2 runs (2 atoms): 8 to 9 s each on 4 vCPUs.", "VASP, vdW-DF-cx relaxation, 2 runs (2 atoms, 3 steps): 61 s (9×9×9 k-mesh) and 87 s (12×12×12 k-mesh) on 16 vCPUs.", "VASP, vdW-DF-cx single point with band energies (2 atoms, 9×9×9 k-mesh, bands at 256 k-points): 44 s on 16 vCPUs (AMD EPYC).", "Together these used 57 vCPU-minutes."]}}